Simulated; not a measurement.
{"material": "amorphous Y₀.₇Ta₀.₃O₁.₃₁N₀.₃₃ on monolayer MoS₂", "family": "amorphous insulators on monolayer channels", "design": {"channel": "MoS2", "host": "Y", "guest": "Ta", "share": 0.3, "nitrogen": 0.2}, "what": "one periodic stack of partly crystallised Y₀.₇Ta₀.₃O₁.₃₁N₀.₃₃ and monolayer MoS₂, with two interfaces", "formula": "Mo12Ta12Y28H8N14O55S24", "method": "A stack is periodic, with one perfect trigonal prismatic sheet of 12 formula units between the two faces of a film of the insulator. The film was melted and quenched alone by the learned potential PET-MAD, with every mass set to 25 u, and four hydrogens on each face, which extra anions balance (two H₂O in an oxide). Restraints kept it within 21 Å, the anions apart, and each hydrogen on an anion near its face. That potential, with D3's dispersion, laid the sheet on the film and set the stack's height. Then r²SCAN+rVV10 relaxed its atoms for up to about eight steps at Γ, and r²SCAN at one other k-point lined up the sheet and the film's middle by the potentials at their atoms. The insulator's edges are medians over 6 cells of the glass alone, which PET-MAD quenched and r²SCAN relaxed. They are from PBE0 with 1/ε∞ of exact exchange, in one snapshot of PET-MAD's zero-point and 300 K vibrations. The sheet is cut from the 2H crystal, as r²SCAN+rVV10 relaxes that. Its edges are the free sheet's in HSE06, each moved as spin–orbit coupling moves r²SCAN's. The code is our DFT code, but for the crystal, the spin–orbit shifts and the glass's ε∞, which are VASP's.", "check_against_measurements": {"summary": "This method failed its check, against 20 barriers for holes by photoemission on MoS₂ and WS₂ of one or more layers. A change of insulator was 1.31 eV off (root mean square), where 0.5 was allowed and predicting no change gives 1.28. The values were 1.0 eV off, and the worst, one each of TiO₂ and ZnO, 2.5 eV. Three changes of channel on silica were 0.95 eV off, against 0.57. Six conduction edges by internal photoemission were from 0.4 eV too low to 1.4 eV too high. These figures are from before hydrogen was tethered to the anions in the melt. The channel's gap, which the barrier for electrons subtracts, is unchecked, as are the density, the permittivity and the bonds.", "properties": {}}, "caveats": ["The barriers rest on the dipoles of the film's faces, which the potential and the assumed amount of hydrogen set, and the standard errors leave that out. The potential feels no long-range field, and nothing keeps a film unpolarised. So a stack's barriers are for the film's middle, between faces whose own can differ by 2 eV. An insulator that is grown on a sheet may meet it quite differently, and its screening of the sheet's gap isn't included.", "A stack has a gap if r²SCAN gives it over 0.3 eV at its one k-point. The others are averaged in, and the mean is unsound if they are the majority.", "By our own rule, a cell is partly crystallised if its cations' strongest Bragg peak is over half a perfect crystal's. Glassy ones have 0.15 to 0.4 of it, and some lie between.", "The hybrid's gaps of these glasses can miss those of real films by about 2 eV either way. Silica's is 9.9 eV against a measured 8.9 (Afanas'ev and Stesmans, 2000).", "The quick quench leaves defects in some films, such as molecules of water, or silicon with under four anions."], "this_stack": {"electron_barrier_ev": 2.762, "hole_barrier_ev": 0.07, "r2scan_gap_at_one_k_point_ev": 1.07}, "mean_of_all_stacks": {"electron_barrier_ev": 3.009, "hole_barrier_ev": -0.177, "percent_with_a_gap": 86.667}, "partly_crystallised": true, "strongest_bragg_peak_of_the_cations": 0.502, "closest_pair_across_without_hydrogen": {"atoms": "S–O", "angstrom": 2.76}, "hydrogens_on_no_anion": 0, "oxygens_with_two_or_more_hydrogens": 0, "quench_ps": 15.0, "structure_from_learned_potential": {"lattice_angstrom": [[11.0, 0.0, 0.0], [-5.5, 9.526, 0.0], [0.0, 0.0, 22.807]], "sites_fractional": [["Mo", 0.1645, 0.6739, 0.0616], ["S", 0.833, 0.3431, 0.9927], ["S", 0.8322, 0.3405, 0.129], ["Mo", 0.3307, 0.0074, 0.06], ["S", 0.9973, 0.6751, 0.9942], ["S", 0.9978, 0.6748, 0.1303], ["Mo", 0.1644, 0.1741, 0.0625], ["S", 0.8327, 0.8418, 0.9918], ["S", 0.8287, 0.8406, 0.1285], ["Mo", 0.3319, 0.5097, 0.0622], ["S", 0.999, 0.1747, 0.9938], ["S", 0.9949, 0.1729, 0.1292], ["Mo", 0.4981, 0.8421, 0.0599], ["S", 0.1652, 0.5078, 0.9934], ["S", 0.1639, 0.5064, 0.1296], ["Mo", 0.4983, 0.3412, 0.062], ["S", 0.163, 0.0076, 0.9939], ["S", 0.1654, 0.0075, 0.1298], ["Mo", 0.664, 0.6757, 0.0599], ["S", 0.3322, 0.3437, 0.9961], ["S", 0.3318, 0.3418, 0.1306], ["Mo", 0.8294, 0.007, 0.0605], ["S", 0.4968, 0.674, 0.992], ["S", 0.4999, 0.6786, 0.1286], ["Mo", 0.6649, 0.1747, 0.0604], ["S", 0.3295, 0.8395, 0.9925], ["S", 0.3329, 0.8426, 0.1287], ["Mo", 0.8322, 0.5077, 0.0618], ["S", 0.4973, 0.1758, 0.9924], ["S", 0.4972, 0.1731, 0.1283], ["Mo", 0.9976, 0.8411, 0.0617], ["S", 0.6645, 0.5067, 0.9931], ["S", 0.6652, 0.5112, 0.1285], ["Mo", 0.9979, 0.3414, 0.0611], ["S", 0.6646, 0.0086, 0.9916], ["S", 0.6637, 0.0079, 0.1287], ["O", 0.9132, 0.5463, 0.7569], ["O", 0.8924, 0.8005, 0.7629], ["N", 0.2638, 0.872, 0.4337], ["Y", 0.3204, 0.7566, 0.8105], ["O", 0.1667, 0.81, 0.759], ["Y", 0.989, 0.6227, 0.3204], ["O", 0.8089, 0.6398, 0.2781], ["Ta", 0.478, 0.0246, 0.431], ["O", 0.4651, 0.8964, 0.7335], ["O", 0.8432, 0.3995, 0.3421], ["Ta", 0.77, 0.707, 0.4495], ["O", 0.7501, 0.3002, 0.841], ["N", 0.0947, 0.31, 0.2712], ["O", 0.4535, 0.7491, 0.2806], ["O", 0.2516, 0.1987, 0.8828], ["N", 0.4346, 0.9784, 0.8476], ["O", 0.5771, 0.3773, 0.332], ["Y", 0.9908, 0.4301, 0.8182], ["O", 0.4125, 0.0967, 0.367], ["Ta", 0.5867, 0.1438, 0.5545], ["O", 0.9381, 0.8224, 0.4138], ["Y", 0.3103, 0.0905, 0.8175], ["O", 0.4834, 0.6928, 0.7957], ["O", 0.8136, 0.1651, 0.7318], ["O", 0.1319, 0.8525, 0.3183], ["Y", 0.1499, 0.9864, 0.392], ["O", 0.6445, 0.5553, 0.7482], ["O", 0.0657, 0.8933, 0.8618], ["Ta", 0.1763, 0.6779, 0.442], ["O", 0.604, 0.2781, 0.6132], ["Y", 0.3027, 0.5307, 0.2902], ["Y", 0.4868, 0.3254, 0.4178], ["Y", 0.0103, 0.0794, 0.8689], ["O", 0.6952, 0.5106, 0.4504], ["O", 0.0939, 0.2268, 0.6947], ["O", 0.1318, 0.7112, 0.5313], ["N", 0.7729, 0.0702, 0.3054], ["Y", 0.377, 0.7887, 0.5599], ["O", 0.6685, 0.7304, 0.3718], ["O", 0.5309, 0.7662, 0.6057], ["O", 0.0771, 0.8192, 0.6377], ["O", 0.6671, 0.3421, 0.2293], ["Y", 0.4956, 0.351, 0.6784], ["Ta", 0.9582, 0.1172, 0.2948], ["Y", 0.7931, 0.2879, 0.6644], ["O", 0.1504, 0.2717, 0.5341], ["N", 0.6347, 0.7607, 0.4789], ["O", 0.0172, 0.3891, 0.623], ["Y", 0.7229, 0.4856, 0.558], ["Y", 0.6629, 0.7905, 0.282], ["N", 0.7618, 0.3136, 0.5129], ["N", 0.315, 0.6311, 0.4753], ["Y", 0.2126, 0.3798, 0.4464], ["Y", 0.7766, 0.0301, 0.4154], ["O", 0.2527, 0.2021, 0.4318], ["Ta", 0.0029, 0.7406, 0.8127], ["O", 0.2031, 0.6307, 0.3631], ["O", 0.8517, 0.0404, 0.5031], ["O", 0.5053, 0.3306, 0.8244], ["Y", 0.6918, 0.7365, 0.8207], ["N", 0.4528, 0.1632, 0.4947], ["N", 0.8563, 0.7347, 0.5336], ["O", 0.6603, 0.3189, 0.7302], ["N", 0.9789, 0.3166, 0.4416], ["Y", 0.9269, 0.2458, 0.5389], ["Y", 0.7364, 0.8785, 0.5691], ["Y", 0.6488, 0.0501, 0.7959], ["O", 0.5486, 0.9759, 0.5057], ["Y", 0.0721, 0.5882, 0.6783], ["Ta", 0.0507, 0.8174, 0.5566], ["N", 0.5118, 0.8789, 0.3927], ["N", 0.6719, 0.174, 0.4087], ["O", 0.4167, 0.3947, 0.4991], ["O", 0.1131, 0.1012, 0.7868], ["Y", 0.3338, 0.8512, 0.3124], ["Y", 0.9221, 0.0298, 0.7292], ["O", 0.3865, 0.5135, 0.3807], ["O", 0.329, 0.2423, 0.6062], ["O", 0.0634, 0.2934, 0.8422], ["O", 0.8253, 0.8793, 0.6547], ["Y", 0.8161, 0.6798, 0.678], ["O", 0.7325, 0.1172, 0.5967], ["Y", 0.3197, 0.9454, 0.6839], ["O", 0.3626, 0.137, 0.7246], ["O", 0.9742, 0.5822, 0.4272], ["Ta", 0.303, 0.206, 0.5262], ["O", 0.873, 0.5321, 0.6312], ["Y", 0.2034, 0.3575, 0.6272], ["O", 0.4186, 0.9949, 0.5975], ["Y", 0.2173, 0.3347, 0.7716], ["O", 0.8, 0.6035, 0.8475], ["O", 0.3658, 0.4591, 0.6942], ["O", 0.9986, 0.084, 0.3696], ["N", 0.0968, 0.6453, 0.8588], ["O", 0.2818, 0.708, 0.6476], ["Ta", 0.684, 0.4348, 0.7957], ["Y", 0.4559, 0.6949, 0.6939], ["Ta", 0.6393, 0.4775, 0.2638], ["O", 0.6285, 0.5451, 0.626], ["O", 0.9178, 0.9404, 0.255], ["O", 0.4729, 0.031, 0.2574], ["Ta", 0.4869, 0.7029, 0.4218], ["O", 0.1657, 0.5206, 0.754], ["Y", 0.6518, 0.2036, 0.3078], ["O", 0.1467, 0.9988, 0.5251], ["N", 0.7925, 0.9661, 0.8217], ["O", 0.1581, 0.6324, 0.2571], ["Ta", 0.8428, 0.3662, 0.429], ["O", 0.5137, 0.5472, 0.2526], ["H", 0.1504, 0.6427, 0.2155], ["H", 0.4881, 0.0231, 0.2164], ["H", 0.9772, 0.8985, 0.257], ["H", 0.0543, 0.3533, 0.2429], ["H", 0.1029, 0.6602, 0.9029], ["H", 0.7251, 0.2918, 0.882], ["H", 0.4406, 0.9889, 0.8922], ["H", 0.3209, 0.274, 0.9061]]}, "structure_after_r2scan": {"lattice_angstrom": [[11.0, 0.0, 0.0], [-5.5, 9.526, 0.0], [0.0, 0.0, 22.807]], "sites_fractional": [["Mo", 0.1311, 0.6649, 0.0606], ["S", 0.7979, 0.3319, 0.9914], ["S", 0.7999, 0.3308, 0.1281], ["Mo", 0.298, 0.999, 0.0606], ["S", 0.9646, 0.6665, 0.9927], ["S", 0.9646, 0.6633, 0.1301], ["Mo", 0.132, 0.1646, 0.062], ["S", 0.7992, 0.8311, 0.9919], ["S", 0.7952, 0.8307, 0.1299], ["Mo", 0.2987, 0.4989, 0.0613], ["S", 0.9658, 0.1631, 0.9922], ["S", 0.963, 0.1641, 0.1291], ["Mo", 0.4643, 0.8316, 0.0599], ["S", 0.1328, 0.4989, 0.992], ["S", 0.1298, 0.4963, 0.1285], ["Mo", 0.465, 0.3316, 0.0613], ["S", 0.129, 0.9969, 0.9937], ["S", 0.1325, 0.9982, 0.1306], ["Mo", 0.6306, 0.6651, 0.0602], ["S", 0.2981, 0.3327, 0.9941], ["S", 0.2989, 0.3323, 0.1304], ["Mo", 0.7974, 0.9972, 0.0603], ["S", 0.4639, 0.6644, 0.9914], ["S", 0.465, 0.6666, 0.1291], ["Mo", 0.6312, 0.1652, 0.0603], ["S", 0.2968, 0.8315, 0.9918], ["S", 0.2989, 0.8325, 0.1287], ["Mo", 0.7989, 0.4981, 0.0606], ["S", 0.4641, 0.1657, 0.992], ["S", 0.4654, 0.1651, 0.1294], ["Mo", 0.9643, 0.8311, 0.0624], ["S", 0.631, 0.4976, 0.9921], ["S", 0.6333, 0.5004, 0.1283], ["Mo", 0.9649, 0.3309, 0.0594], ["S", 0.6315, 0.9983, 0.9915], ["S", 0.6313, 0.998, 0.1284], ["O", 0.9282, 0.5675, 0.7504], ["O", 0.8999, 0.8085, 0.7622], ["N", 0.2809, 0.867, 0.4328], ["Y", 0.3239, 0.7516, 0.8104], ["O", 0.1828, 0.8297, 0.7645], ["Y", 0.0025, 0.6246, 0.3191], ["O", 0.818, 0.6466, 0.283], ["Ta", 0.4931, 0.0186, 0.4334], ["O", 0.4757, 0.8977, 0.7338], ["O", 0.8412, 0.4073, 0.3407], ["Ta", 0.784, 0.7108, 0.4476], ["O", 0.7449, 0.3123, 0.842], ["N", 0.1062, 0.3211, 0.2647], ["O", 0.4761, 0.7597, 0.2816], ["O", 0.2572, 0.1696, 0.8941], ["N", 0.4408, 0.9741, 0.8487], ["O", 0.5677, 0.3649, 0.3326], ["Y", 0.9817, 0.4126, 0.8065], ["O", 0.4255, 0.0815, 0.3641], ["Ta", 0.5921, 0.1403, 0.556], ["O", 0.9373, 0.8647, 0.4139], ["Y", 0.2972, 0.0679, 0.8153], ["O", 0.4862, 0.6888, 0.7957], ["O", 0.8398, 0.2113, 0.7415], ["O", 0.1385, 0.8568, 0.3235], ["Y", 0.167, 0.9863, 0.401], ["O", 0.6484, 0.5656, 0.748], ["O", 0.062, 0.8909, 0.8615], ["Ta", 0.1879, 0.6732, 0.4409], ["O", 0.6026, 0.2758, 0.6133], ["Y", 0.3204, 0.5421, 0.2881], ["Y", 0.5148, 0.3169, 0.4233], ["Y", 0.02, 0.0896, 0.8679], ["O", 0.7226, 0.5121, 0.4453], ["O", 0.1022, 0.2334, 0.695], ["O", 0.1403, 0.7049, 0.5295], ["N", 0.7956, 0.075, 0.3077], ["Y", 0.3913, 0.7861, 0.5585], ["O", 0.6637, 0.6991, 0.3728], ["O", 0.5483, 0.7751, 0.6064], ["O", 0.0888, 0.813, 0.6375], ["O", 0.671, 0.3516, 0.2285], ["Y", 0.4957, 0.3478, 0.6777], ["Ta", 0.9839, 0.1341, 0.2977], ["Y", 0.7976, 0.3023, 0.6649], ["O", 0.1785, 0.2854, 0.5278], ["N", 0.6411, 0.743, 0.4815], ["O", 0.027, 0.394, 0.6216], ["Y", 0.7122, 0.485, 0.5561], ["Y", 0.686, 0.7997, 0.2894], ["N", 0.7621, 0.3175, 0.5125], ["N", 0.3236, 0.6222, 0.4734], ["Y", 0.1989, 0.3586, 0.4332], ["Y", 0.8071, 0.0604, 0.4181], ["O", 0.2823, 0.2121, 0.4351], ["Ta", 0.0058, 0.7373, 0.8117], ["O", 0.2136, 0.6314, 0.3601], ["O", 0.8696, 0.0554, 0.5062], ["O", 0.4834, 0.3435, 0.8202], ["Y", 0.7011, 0.746, 0.8185], ["N", 0.4555, 0.1385, 0.4938], ["N", 0.8728, 0.7354, 0.531], ["O", 0.662, 0.3289, 0.7324], ["N", 0.9794, 0.3282, 0.4422], ["Y", 0.9343, 0.2616, 0.5398], ["Y", 0.752, 0.8819, 0.5681], ["Y", 0.6517, 0.0581, 0.795], ["O", 0.5721, 0.9766, 0.5075], ["Y", 0.081, 0.5913, 0.6728], ["Ta", 0.0642, 0.8147, 0.5557], ["N", 0.5376, 0.8785, 0.3953], ["N", 0.6794, 0.184, 0.408], ["O", 0.4749, 0.386, 0.5125], ["O", 0.1252, 0.1136, 0.7874], ["Y", 0.3466, 0.8588, 0.3157], ["Y", 0.9341, 0.0363, 0.729], ["O", 0.3843, 0.5098, 0.3775], ["O", 0.3199, 0.2287, 0.6086], ["O", 0.0824, 0.3074, 0.8438], ["O", 0.8426, 0.8873, 0.6539], ["Y", 0.8265, 0.6798, 0.6788], ["O", 0.7452, 0.13, 0.5997], ["Y", 0.3277, 0.9424, 0.6833], ["O", 0.3721, 0.1315, 0.7251], ["O", 0.9887, 0.5958, 0.4223], ["Ta", 0.3141, 0.2087, 0.5272], ["O", 0.8737, 0.5277, 0.6292], ["Y", 0.21, 0.3588, 0.6255], ["O", 0.4271, 0.9889, 0.5975], ["Y", 0.2331, 0.3492, 0.77], ["O", 0.7964, 0.6051, 0.8465], ["O", 0.3716, 0.461, 0.6914], ["O", 0.0435, 0.1454, 0.3751], ["N", 0.0877, 0.6318, 0.8548], ["O", 0.295, 0.7072, 0.6461], ["Ta", 0.6691, 0.4371, 0.7978], ["Y", 0.4688, 0.6962, 0.6929], ["Ta", 0.6473, 0.482, 0.2696], ["O", 0.6341, 0.5489, 0.6289], ["O", 0.9491, 0.9499, 0.267], ["O", 0.4927, 0.0229, 0.2533], ["Ta", 0.4985, 0.6957, 0.422], ["O", 0.1727, 0.5244, 0.7508], ["Y", 0.6555, 0.2035, 0.3074], ["O", 0.1621, 0.9942, 0.5208], ["N", 0.8008, 0.9788, 0.8195], ["O", 0.1785, 0.6495, 0.2544], ["Ta", 0.8411, 0.3777, 0.4301], ["O", 0.5273, 0.5534, 0.2512], ["H", 0.1744, 0.6683, 0.2134], ["H", 0.5272, 0.9824, 0.2251], ["H", 0.0081, 0.9088, 0.2761], ["H", 0.0608, 0.3657, 0.2402], ["H", 0.09, 0.639, 0.8993], ["H", 0.7405, 0.3176, 0.8843], ["H", 0.4507, 0.9969, 0.8926], ["H", 0.3302, 0.2666, 0.8912]]}, "definitions": "The barrier for holes is the channel's valence edge less the insulator's, and that for electrons is the insulator's conduction edge less the channel's. By our own rule, the glass's valence edge passes over one filled level for every 20 anions, which in oxides usually puts it 0.2 to 0.7 eV under the highest, and with nitrogen can put it further. Its conduction edge passes over up to as many empty levels that are spread over fewer than ten atoms.", "run_times": ["r²SCAN and HSE06 on the channel in our DFT code, 2 runs (3 to 12 atoms): 8 to 30 s each on 16 vCPUs (AMD EPYC, Intel Xeon).", "melt, quench and vibrations of the glass with PET-MAD, 6 runs (95 atoms): 1,697 to 2,143 s each on 4 vCPUs (AMD EPYC).", "r²SCAN relaxation of the glass in our DFT code, 6 runs (95 atoms): 144 to 539 s each on 16 vCPUs (AMD EPYC, Intel Xeon).", "levels of the glass in our DFT code, once with HSE06 and twice with dielectric-dependent PBE0, 6 runs (95 atoms): 181 to 455 s each on 16 vCPUs (AMD EPYC, Intel Xeon).", "melt and quench of the film with PET-MAD, 16 runs (117 atoms): 1,217 to 2,464 s each on 4 vCPUs (AMD EPYC).", "relaxation of the sheet on the film with PET-MAD and D3, 16 runs (153 atoms): 369 to 781 s each on 4 vCPUs (AMD EPYC).", "r²SCAN+rVV10 relaxation of the stack in our DFT code, 15 runs (153 atoms): 61 to 150 s each on 16 vCPUs (AMD EPYC, Intel Xeon).", "r²SCAN+rVV10 relaxation of the stack in our DFT code, with no result as it stopped with an error, 2 runs: 111 to 113 s each on 16 vCPUs (AMD EPYC)."]}